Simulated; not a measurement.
{"formula": "Cr4RhPd", "space_group": "F-43m", "property": "magnetocrystalline anisotropy and orbital moments", "method": {"name": "r²SCAN with spin–orbit coupling, in the projected form, by second variation, summed by tetrahedra, without the spins' canting", "program": "dft", "known_error": "On 20 ferromagnetic metals in our tests, given their measured structures and orders, it had the measured easy direction for 16 and the anisotropy constant within a factor of two for 10, but another order can reverse its sign. r²SCAN has no unique form for spins that can tilt. On 60 random magnets with small cells, in the DFT code but with smearing, older PAW data and coarser k-meshes, the spin–orbit part in its multicollinear form, which we trust less, differed from the projected form's by a median of 21%, and had the other sign for 6."}, "notes": ["The anisotropy is for 0 K, and includes the dipolar energy. We haven't tested the orbital moments against measurements.", "The remaining notes are on the crystal's structure and ground state.", "r²SCAN can give a metal moments that are too large, or that the real one lacks, and can choose the wrong order."], "caution": "The crystal's structure or ground state is in some doubt; see the notes after the results.", "structure": {"cell": {"a": 6.889}, "sites": [["Cr", "16e", 0.6246, 0.6246, 0.6246], ["Rh", "4a", 0, 0, 0], ["Pd", "4c", 0.25, 0.25, 0.25]], "relaxed_in": "r²SCAN", "starting_structure": "a calculated one from the Alexandria database"}, "values": {"anisotropy_constant_MJ_per_m3": 0.65, "anisotropy_energy_meV_per_magnetic_atom": 0.082, "easy_axis": "a", "hard_axis": "b", "direction_is_clear_of_the_k_point_error": true, "orbital_moments_μB": {"spins along a": {"Cr": 0.002}, "spins along c": {"Cr": 0.005}}}, "ground_state": {"method": "r²SCAN", "program": "dft", "energy_above_hull_meV_per_atom": 327, "magnetic_order": "antiferromagnetic"}, "notes_on_the_results": {"notes": ["In the calculated order, spins are opposed in 2/3 of the Cr–Cr pairs at 2.43 Å and in 2/3 at 2.44 Å. The real crystal's pattern can be another.", "Spin–orbit coupling is added to the collinear state by second variation. In r²SCAN the spin moments within atomic spheres are Cr ±2.44 μB.", "The easiest direction is a. Spins along c cost 0.082 meV per magnetic atom more, and along b, the hardest, 0.219. The barrier between the first two is K = 0.65 MJ/m³, to within about 0.04 from the k-points and how they are summed. The order has less symmetry than the crystal, and this is for the domain whose spins are reversed by the shortest step along [011] and kept by that along [110].", "In meV per magnetic atom, the energy along c less that along a is made of +0.112 from spin–orbit coupling in second variation with smearing, +0.004 from removing the smearing and −0.034 from the dipolar fields between the atoms (without a sample's shape). Half the change in each element's spin–orbit energy is Cr +0.031, Rh +0.128, Pd −0.056. That splits what two elements cause together equally between them, and would add up to the first part if second order were exact.", "Orbital moments are means over a site's atoms, projected on orthogonalised (Löwdin) atomic orbitals, in second variation, and positive where parallel to the atom's spin.", "The dipolar part is summed over the spin density of the run without spin–orbit coupling. It leaves out each atom's field on itself, taking an atom to be all the points that lie nearest to it. With touching spheres as the atoms, it would be −0.035 meV per magnetic atom, in place of −0.034.", "In its projected form, r²SCAN sees the spin density only along the direction that is being tested, so a tilt of the spins away from that direction has no exchange field. Symmetry lets the spins cant when they lie along some of these directions. The projected form leaves out the energy of that canting, which can exceed the whole anisotropy, and reverse its sign.", "The finest k-mesh has 2,048 points. The directions' energies are summed on it by tetrahedra, which have no smearing but converge more slowly with the k-mesh. The density, the spin and orbital moments and the elements' shares have a Gaussian smearing of 0.1 eV. The PAW data and the cutoff, of 528 eV, are the defaults of the DFT code.", "The remaining notes are on the crystal's structure and ground state.", "In its magnetic order, a distortion strains the crystal by up to 2.0% and shifts atoms by up to 0.05 Å, which is averaged out in the structure that is given."]}, "run_times": {"this_property": ["r²SCAN single point (12 atoms, 256 k-points, spin-polarised): 60 s on 8 vCPUs (Intel Xeon).", "NumPy and SciPy, dipolar sum over the spin density: 7 s on 8 vCPUs (Intel Xeon).", "r²SCAN single point with force-theorem magnetic anisotropy, continued from the converged state (12 atoms, 256 k-points, 2,048-point k-mesh for the non-self-consistent bands, spin-polarised): 11 min on 8 vCPUs (Intel Xeon).", "Together these used 98 vCPU-minutes."]}}